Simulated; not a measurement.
{"formula": "Y4RuIn2", "space_group": "C2/m", "property": "electric field gradients and quadrupole couplings", "method": {"name": "r²SCAN", "program": "dft", "known_error": "In our tests on 74 crystals, 83 quadrupole couplings of various elements lay typically 10% from the measured ones, and within 25% four times in five, though small ones can be far off."}, "notes": ["The gradients are for atoms at rest. Vzz is the tensor's principal value of largest size. A coupling is the size of eQVzz/h, for the isotope's tabulated quadrupole moment Q (Stone, IAEA, INDC(NDS)-0833, 2021). A site's number counts its element's sites in the structure's order.", "Spin–orbit coupling is left out, which can move the gradients at and beside In. In our tests it moved some heavy elements' by next to nothing, and Bi's in Bi₂Se₃ by over half."], "caution": "Some of these results are doubtful; see the notes after them.", "values": {"sites": {"Y1": {"Vzz_1e21_V_per_m2": 3.49, "asymmetry": 0.96}, "Y2": {"Vzz_1e21_V_per_m2": 5.75, "asymmetry": 0.82}, "Ru": {"Vzz_1e21_V_per_m2": -11.5, "asymmetry": 0.45, "isotope": "101Ru", "quadrupole_coupling_size_MHz": 128, "highest_NQR_line_MHz": 36.9}, "In": {"Vzz_1e21_V_per_m2": 11.0, "asymmetry": 0.36, "Vzz_axis": "along its bonds to In and Ru", "isotope": "115In", "quadrupole_coupling_size_MHz": 205, "highest_NQR_line_MHz": 33.8}}}, "structure": {"cell": {"a": 11.268, "b": 4.705, "c": 8.707, "beta": 125.39}, "sites": [["Y", "4i", 0.0717, 0, 0.355], ["Y", "4i", 0.3304, 0, 0.9401], ["Ru", "2a", 0, 0, 0], ["In", "4i", 0.3446, 0, 0.3275]], "relaxed_in": "r²SCAN", "starting_structure": "a calculated one from the Alexandria database"}, "ground_state": {"method": "r²SCAN", "program": "dft", "energy_above_hull_meV_per_atom": 48, "magnetic_order": "none"}, "notes_on_the_results": {"notes": ["By Löwdin's projections, In's p orbital along the axis of Vzz holds 0.75 electrons, and the two across it 0.96 each on average. These counts move charge from anions to cations, so they compare only between sites with like neighbours, and to about 0.03 electron. In our tests such counts followed large changes of a gradient, but not always those of about 10%.", "At Y1, Y2 and Ru, a coarser mesh of k-points may change the gradient by up to a quarter, or by 0.04 × 10²¹ V/m² where it is small.", "Where the asymmetry is near 1, Vzz's sign and axis say little."]}, "run_times": {"this_property": ["r²SCAN single point with electric field gradients, 2 runs (7 atoms): 17 s (1,080 k-points) and 35 s (2,430 k-points) on 16 vCPUs (AMD EPYC).", "r²SCAN single point (7 atoms, 540 k-points): 14 s on 16 vCPUs (AMD EPYC).", "Together these used 18 vCPU-minutes."]}}